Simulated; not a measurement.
{"formula": "TiH2", "space_group": "Fm-3m", "property": "relaxed structure and ground state", "method": {"name": "HSEsol", "program": "dft", "in_general": "The crystal is relaxed with density functional theory in a plane-wave PAW code, using HSEsol, a hybrid of PBEsol with a quarter of exact exchange at short range, with spin. DFT starts from a learned potential's guess (PET-MAD or PET-OMat) where that lies near the starting structure, and from the starting structure too where the guess goes far. A few collinear magnetic orders are tried wherever a moment survives, and the relaxation keeps the starting symmetry unless such an order lowers it. All this is at 0 K, for perfectly ordered crystals, without zero-point energy, spin–orbit coupling, a Hubbard U or long-range dispersion forces. Here r²SCAN relaxes each crystal first and searches its magnetic orders. HSEsol then relaxes it again on a coarser k-mesh, and its energy is corrected to the usual mesh by the change that r²SCAN shows between the two. In HSE06, where we tested it, that leaves an error of about 2 meV per atom in an insulator, and up to 20 in a metal. Where both functionals give a crystal no moments and a gap of over 0.15 eV, and r²SCAN shows that the coarser mesh displaces its structure, that is corrected in the same way.", "caveats": ["HSEsol keeps HSE06's screening length, which HSE06's authors chose partly by its agreement with 13 solids' measured band gaps."]}, "notes": ["HSEsol began from r²SCAN's result, and ran on a coarser k-mesh. Its energy is corrected to the usual mesh by the change that r²SCAN shows between the two, which in a metal leaves it uncertain by 5 to 20 meV per atom."], "caution": "Some of these results are doubtful; see the notes after them.", "structure": {"cell": {"a": 4.35}, "sites": [["Ti", "4a", 0, 0, 0], ["H", "8c", 0.25, 0.25, 0.25]], "relaxed_in": "HSEsol", "starting_structure": "a calculated one from the Materials Project", "before_relaxation": {"space_group": "Fm-3m", "cell": {"a": 4.409}, "sites": [["Ti", "4a", 0, 0, 0], ["H", "8c", 0.25, 0.25, 0.25]]}}, "values": {"volume_Å3_per_atom": 6.86, "density_g_per_cm3": 4.03, "formation_energy_eV_per_atom": -0.608, "band_gap_eV": 0.0, "magnetic_order": "ferromagnetic", "net_spin_moment_μB_per_formula_unit": 0.32, "largest_atomic_spin_moment_μB": 0.19}, "measured": ["Measured at an unlisted temperature, in space group I4/mmm: a = 3.193 Å and c = 4.267 Å (Yakel, Acta Crystallographica 11, 46, 1958; COD 2310984). That crystal had deuterium in place of hydrogen. The relaxed volume is 5.4% smaller. The relaxed crystal is more symmetric than the measured one: its cell's shape differs by strains of up to 3.8%."], "notes_on_the_results": {"notes": ["Relaxed TiH₂: space group Fm-3m, 3 atoms in the primitive cell, 6.86 Å³ per atom, 4.03 g/cm³", "Neighbours: Ti has 8 H at 1.88 Å and 12 Ti at 3.08 Å [TiH₈ cube]. H has 4 Ti at 1.88 Å.", "Formation energy: −0.608 eV per atom, from ω-Ti (space group P6/mmm, ferrimagnetic in the lowest state that our search found in HSEsol, unlike the real metal; HSEsol puts this form 27 meV per atom lower than hcp Ti) and H₂ molecules.", "Magnetism: ferromagnetic, with a net moment of 0.32 μB per formula unit (μ₀M = 0.179 T). The moments within atomic spheres, whose radii are about 0.4 of each atom's shortest bond and so grow with it, are Ti 0.19 μB. This order is the lowest that a search in r²SCAN found from four collinear starts. In r²SCAN itself, the best order with opposed spins lies 2.1 meV per Ti above parallel spins.", "A second start, from d or f orbitals that a U had ordered, didn't converge. So a lower state with a gap may have been missed, which can lie 0.1 eV per atom or more below this one.", "r²SCAN had relaxed the crystal to 7.13 Å³ per atom.", "Band gap (HSEsol): none, so it is a metal."], "on_the_method": {"caveats": ["A second start, from d or f orbitals that a U had ordered, didn't converge. So a lower state with a gap may have been missed, which can lie 0.1 eV per atom or more below this one."]}}, "run_times": {"this_calculation": ["The learned potential PET-MAD, first guess at the structure, which DFT may not use (3 atoms): 11 s on 4 vCPUs (AMD EPYC).", "r²SCAN single point, 11 runs: from 2 s (3 atoms, 432 k-points, spin-polarised) to 5 s (3 atoms, 22×22×22 k-mesh, spin-polarised) on 4 vCPUs (AMD EPYC), summing to 31 s.", "r²SCAN relaxation, 3 runs (3 atoms): from 4 s (12×12×12 k-mesh, spin-polarised, 5 steps) to 7 s (21×21×21 k-mesh, spin-polarised, 4 steps) on 4 vCPUs (AMD EPYC), summing to 15 s.", "HSEsol single point, 3 runs (3 atoms, 10×10×10 k-mesh): from 8 s to 15 s (spin-polarised) on 16 vCPUs (AMD EPYC), summing to 31 s.", "PBEsol+U single point, 2 runs (3 atoms, 5×5×5 k-mesh, spin-polarised): 2 to 3 s each on 4 vCPUs (AMD EPYC).", "PBEsol+U search for the lowest filling of the orbitals (3 atoms, 5×5×5 k-mesh, spin-polarised, light settings): 1 s on 4 vCPUs (AMD EPYC).", "HSEsol single point, with its SCF unconverged, 2 runs (3 atoms, 10×10×10 k-mesh, spin-polarised): 3 to 14 s each on 16 vCPUs.", "HSEsol relaxation, 2 runs (3 atoms, 10×10×10 k-mesh, 5 steps): 35 s and 2.0 min (spin-polarised) on 16 vCPUs.", "Together these used 58 vCPU-minutes."]}}